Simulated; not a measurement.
{"formula": "NaGaSiF6", "space_group": "P312", "property": "effective masses", "method": {"name": "r²SCAN without spin–orbit coupling or phonons, as the bare bands' conductivity masses, averaged over each edge's carriers at 300 K", "program": "The DFT code and BoltzTraP2 26.3.1", "known_error": "In our tests against HSE06 with spin–orbit coupling, r²SCAN's mean masses were 8% off for the electrons of 12 semiconductors and 13% off for the holes of nine, which were mostly too light."}, "notes": ["A carrier's mass is the harmonic mean over directions.", "The distance to the next band is the least at one k-point, among the states within 0.1 eV of the edge.", "Coordinates of k are in the reciprocal axes of the conventional cell.", "The remaining notes are on the crystal's structure and ground state.", "The gap of a halide in r²SCAN is typically 25 to 35% too narrow, by our tests."], "values": {"electron_mass_mₑ": 1.2, "electron_masses_by_direction_mₑ": {"in the ab plane": 1.1, "along c": 1.3}, "electron_density_of_states_mass_mₑ": 2.4, "effective_density_of_conduction_states_at_300_K_per_cm3": 9.4e+19, "conduction_bottom_at": "M", "distance_to_the_next_conduction_band_eV": 0.71, "hole_mass_mₑ": 1.9, "hole_masses_by_direction_mₑ": {"in the ab plane": 2.1, "along c": 1.5}, "hole_density_of_states_mass_mₑ": 2.9, "effective_density_of_valence_states_at_300_K_per_cm3": 1.2e+20, "valence_top_at": "near k = (0.33, 0.33, 0.18)", "distance_to_the_next_valence_band_eV": 1.95}, "structure": {"cell": {"a": 5.465, "c": 5.169}, "sites": [["Na", "1a", 0, 0, 0], ["Ga", "1d", "1/3", "2/3", 0.5], ["Si", "1e", "2/3", "1/3", 0], ["F", "6l", 0.409, 0.0813, 0.8116]], "relaxed_in": "r²SCAN", "starting_structure": "a calculated one from the Alexandria database"}, "ground_state": {"method": "r²SCAN", "program": "dft", "energy_above_hull_meV_per_atom": 87, "magnetic_order": "none"}, "run_times": {"this_property": ["r²SCAN single point with band energies, 3 runs (9 atoms, 81 k-points): from 9 s (bands at 1 k-point) to 23 s (bands at 162 k-points) on 4 vCPUs (Intel Xeon), summing to 44 s.", "r²SCAN single point with band energies, 3 runs (9 atoms, 81 k-points): from 13 s (bands at 259 k-points) to 25 s (bands at 320 k-points) on 16 vCPUs (Intel Xeon), summing to 52 s.", "BoltzTraP2, band interpolation and Boltzmann transport (9 atoms, 3 bands, 450 irreducible k-points): 10 s on 4 vCPUs (AMD EPYC).", "Together these used 17 vCPU-minutes."]}}